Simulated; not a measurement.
{"formula": "GdCoSi3", "space_group": "I4mm", "property": "surface energy and work function", "of": {"face": "(0 0 1)", "terminations": ["Co, with 2 Si at 0.96 Å beneath it as cut", "Gd, with Si at 0.71 Å beneath it as cut"]}, "method": {"name": "r²SCAN on a slab", "program": "dft", "known_error": "In our r²SCAN tests on four faces of Fe and Ni, work functions were 0.25 to 1.0 eV too low, and Fe's mean surface energy matched measurement; other magnets' are untested."}, "notes": ["The slab was started in the crystal's magnetic order, and no other was tried at the face.", "The surface stress is rough: in our test on one face of a metal, it went from 0.8 to 1.9 N/m with the mesh and the thickness.", "The moments are sizes, for each element's outermost atoms, however deep those lie. Each is within a sphere whose radius is about 0.4 of its atom's shortest bond, so a change in that bond at the face changes the value by that alone.", "The cut breaks 24.4 Gd–Co (3.23 Å), 24.4 Gd–Si (3.18 Å) and 6.1 Co–Si (2.21 Å) bonds per nm², for the two new faces together.", "The slab's two sides differ, so its energy and stress are their means, and any pair of numbers is in the order of the terminations.", "The slab is bare and stoichiometric. A learned potential (PET-OMat, with Tb for Gd) chose its cut and starting positions, from which r²SCAN relaxed it, with its middle held. A reconstruction may have been missed, and no other thickness was tried.", "The remaining notes are on the crystal's structure and ground state.", "r²SCAN can choose the wrong magnetic order in a metal."], "structure": {"cell": {"a": 4.053, "c": 9.51}, "sites": [["Gd", "2a", 0, 0, 0], ["Co", "2a", 0, 0, 0.3428], ["Si", "2a", 0, 0, 0.5749], ["Si", "4b", 0, 0.5, 0.2419]], "relaxed_in": "r²SCAN", "starting_structure": "a calculated one from the Materials Project", "slab": {"atoms": 20, "thickness_A": 19.0, "surface_cell": {"a": 4.05, "b": 4.05, "gamma": 90.0}}}, "values": {"mean_surface_energy_J_per_m2": 1.89, "work_function_eV": [4.34, 2.83], "mean_tensile_surface_stress_averaged_over_directions_N_per_m": 0.4, "outer_atoms_move_out_from_slab_middle_A": [{"Co": -0.08}, {"Gd": -0.18}], "moment_within_spheres_of_topmost_atoms_μB": [{"Gd": 7.03}, {"Gd": 7.09}], "their_moment_within_spheres_in_the_crystal_μB": [{"Gd": 7.02}, {"Gd": 7.02}]}, "ground_state": {"method": "r²SCAN", "program": "dft", "energy_above_hull_meV_per_atom": 0, "magnetic_order": "antiferromagnetic"}, "run_times": {"this_property": ["The learned potential PET-OMat, first guess at the structure, which DFT may not use (10 atoms): 10 s on 4 vCPUs (AMD EPYC).", "The learned potential PET-OMat, screening and relaxations of candidate slabs, 3 runs (at most 96 atoms): from 37 s (1 face) to 3.3 min (12 faces) on 16 vCPUs (AMD EPYC), summing to 5.0 min.", "r²SCAN relaxation in a fixed cell, 4 runs (spin-polarised, cell with vacuum): from 54 s (30 atoms, 36 k-points, 5 steps) to 6.2 min (60 atoms, 20 k-points, 5 steps) on 16 vCPUs (AMD EPYC), summing to 10 min.", "r²SCAN single point, 8 runs (spin-polarised): from 15 s (10 atoms, 1,372 k-points) to 5.6 min (60 atoms, 42 k-points, cell with vacuum) on 16 vCPUs (AMD EPYC), summing to 12 min.", "Together these used 7.4 vCPU-hours.", "These runs were for 4 cuts of its faces together."]}}